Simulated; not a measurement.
{"material": "AuIn₂ on GaN(10-10)", "family": "contacts to nitride semiconductors", "design": {"semiconductor": "GaN", "face": "(10-10)", "contact": "AuIn2"}, "name": "AuIn₂ on GaN(10-10)", "semiconductor": "GaN", "semiconductor_face": "(10-10)", "contact": "AuIn2", "contact_structure": "relaxed from COD 9009001", "contact_space_group": "Fm-3m", "spin": "none, so any magnetic order is left out", "terminating_element": null, "segregated_element": null, "method": "Periodic cells of alternating semiconductor and contact, each with two interfaces and its own orientation of the contact, which takes the strain. The learned potential PET-MAD chose each cell's endings and arrangement. Our DFT code then relaxed all but the semiconductor's middle in r²SCAN (PAW, 480 eV). A barrier joins r²SCAN's Fermi level to the bulk's HSE06 band edges through the electrostatic potential in that middle, with spin–orbit coupling in the valence edge. It and the interface energy are means of the cell's two interfaces. The interface energy is against the bulk semiconductor and the strained contact, whose strain energy is the learned potential's, at the chemical potentials given, which are in the middle of any range that is left free, and against the pure element for any added atoms. That with no reservoir has each cell at the potentials that favour it least, of those that the two crystals allow. A relaxation has settled once its forces are under 0.12 eV/Å and the next step promises under 0.03 eV, or once they are under 0.35 eV/Å and two steps have gained under 0.03 eV.", "check_against_measurements": {"summary": "This method failed its comparison with measurements on such contacts. Against published electron barriers of 13 contacts on GaN and AlN, it was 1.16 eV off (root mean square), though studies of n-type and p-type layers differ by more than that among themselves. Within one study, the difference between two contacts was 1.00 eV off, which is worse than the 0.42 eV of predicting none. AlGaN₂, BN, most compounds and interface energies are unchecked. That comparison came before the search was made to favour stoichiometric faces, and a rerun of most of its cases was still worse than predicting none. The calculated gaps of GaN and AlN are 3.15 and 5.61 eV, against a measured 3.43 (Liu et al., MRS Proceedings) and 6.02 (Physical Review B 82, 075208, 2010). So these values are this method's, and aren't known to be a real contact's.", "properties": {}}, "notes": ["with one cell, the barrier is that of the arrangement found, and another search could give a different one", "every interface is clean and at 0 K; the search lets the outer 3 to 4 Å of each crystal mix, which for a reactive metal can take up most or all of the contact, as that may be only 11 Å thick", "the search is short and can miss the lowest arrangement, and the barriers have no image lowering or band bending", "the k-mesh is shifted to leave out the zone's centre, so states at a band's very edge aren't sampled; a negative barrier means that the Fermi level lies in the band, and its size is rough", "VASP supplied the band edges' small steps from the k-mesh to the true extrema, and the spin–orbit shift", "in choosing the cells, any more or less N than a stoichiometric face has was priced at whichever end of the semiconductor's range of chemical potentials favours it least"], "electron_barrier_eV": 1.09, "hole_barrier_eV": 2.06, "hse06_band_gap_eV": 3.15, "interface_energy_J_per_m2": 1.53, "interface_energy_with_no_reservoir_J_per_m2": 1.53, "values_are": "means over the cells", "cells_without_a_result": 0, "barrier_standard_error_eV": 0.27, "barrier_standard_error_is": "from the 0.27 eV by which such a contact's cells usually scatter", "chemical_potentials_against_the_elements_eV": {"Ga": -0.65, "N": -0.65, "Au": -0.47, "In": -0.23}, "cells": [{"contact_face": "(100)", "contact_strains_percent": [5.4, -3.0], "area_angstrom2": 66.2, "formula": "Au14Ga64In28N64", "electron_barrier_eV": 1.09, "hole_barrier_eV": 2.06, "interface_energy_J_per_m2": 1.53, "rough_electron_barriers_at_the_semiconductors_upper_and_lower_faces_from_the_field_in_its_middle_eV": [1.18, 1.01], "k_mesh": [4, 4, 1], "largest_force_eV_per_angstrom": 0.113, "relaxation_settled": true, "thickest_mixed_layer_angstrom": 0.0, "contact_atoms": 42, "contact_atoms_over_3.6_angstrom_from_the_semiconductors": 27, "structure_from_the_learned_potential": {"lattice_angstrom": [[-6.377, 0.0, 0.0], [-3.188, -10.388, 0.0], [-0.208, -2.644, 37.204]], "species": ["In", "In", "In", "In", "In", "In", "Au", "Au", "Au", "In", "In", "In", "Au", "In", "In", "In", "Ga", "N", "N", "Ga", "N", "N", "Ga", "Ga", "N", "Ga", "Ga", "N", "N", "Ga", "Ga", "N", "N", "N", "Ga", "Ga", "Ga", "N", "N", "Ga", "N", "N", "N", "N", "Ga", "Ga", "Ga", "Ga", "Ga", "N", "Ga", "N", "Ga", "N", "Ga", "N", "Ga", "N", "Ga", "N", "Ga", "N", "Ga", "N", "Ga", "N", "Ga", "N", "Ga", "N", "Ga", "N", "Ga", "N", "Ga", "N", "Ga", "N", "Ga", "N", "Ga", "N", "Ga", "N", "Ga", "N", "Ga", "N", "Ga", "N", "Ga", "N", "Ga", "N", "Ga", "N", "Ga", "N", "Ga", "N", "Ga", "N", "Ga", "N", "Ga", "N", "Ga", "N", "Ga", "N", "Ga", "N", "Ga", "Ga", "Ga", "Ga", "N", "N", "N", "N", "N", "Ga", "N", "N", "N", "Ga", "Ga", "Ga", "Ga", "N", "Ga", "Ga", "Ga", "N", "N", "N", "N", "N", "N", "N", "Ga", "Ga", "Ga", "Ga", "In", "In", "In", "In", "Au", "Au", "Au", "In", "Au", "In", "In", "Au", "Au", "Au", "In", "In", "In", "In", "In", "In", "In", "In", "In", "Au", "Au", "Au"], "cartesian_positions_angstrom": [[-4.598, -4.957, -15.798], [-7.758, -4.959, -15.778], [-4.557, -1.439, -15.812], [-1.31, -1.369, -15.73], [-7.765, -8.494, -15.65], [-4.525, -8.508, -15.615], [-2.972, -3.101, -14.272], [-6.2, -6.752, -14.133], [-9.17, -10.24, -13.868], [-4.377, -5.017, -12.767], [-7.553, -4.68, -12.71], [-1.454, -1.659, -12.409], [-6.61, -10.029, -12.324], [-4.883, -2.104, -12.358], [-8.139, -7.721, -12.244], [-4.664, -8.051, -12.164], [-4.767, -5.259, -10.104], [-4.783, -1.947, -10.121], [-1.585, -1.921, -10.13], [-7.955, -5.23, -10.098], [-7.977, -7.169, -10.079], [-4.799, -7.203, -10.074], [-4.756, -0.032, -10.023], [-1.667, -0.008, -10.007], [-3.2, -9.744, -9.246], [-3.177, -2.614, -9.253], [-6.379, -2.609, -9.241], [-3.175, -4.562, -9.21], [-6.354, -4.561, -9.208], [-3.192, -7.783, -9.181], [-6.392, -7.777, -9.169], [-6.403, -9.731, -9.105], [-6.377, -1.97, -7.386], [-3.187, -1.976, -7.389], [-3.183, -5.198, -7.344], [-6.381, -0.02, -7.34], [-6.37, -5.197, -7.341], [-3.19, -7.157, -7.348], [-6.381, -7.15, -7.338], [-3.196, -0.03, -7.284], [-4.778, -9.752, -6.437], [-1.59, -4.555, -6.443], [-4.777, -4.557, -6.44], [-7.986, -9.752, -6.432], [-4.781, -2.604, -6.45], [-1.593, -2.602, -6.448], [-4.784, -7.79, -6.428], [-7.974, -7.79, -6.425], [-1.593, -5.192, -4.592], [-7.972, -7.149, -4.597], [-4.782, -5.193, -4.591], [-4.783, -7.15, -4.598], [-7.975, -10.393, -4.582], [-4.783, -1.959, -4.613], [-4.779, -10.391, -4.584], [-1.594, -1.957, -4.612], [-3.188, -7.789, -3.682], [-3.188, -9.746, -3.682], [-6.377, -7.789, -3.682], [-6.377, -9.746, -3.682], [-6.377, -2.595, -3.682], [-6.377, -4.552, -3.682], [-3.188, -2.595, -3.682], [-3.188, -4.552, -3.682], [-6.377, -5.192, -1.841], [-6.377, -7.148, -1.841], [-3.188, -5.192, -1.841], [-3.188, -7.148, -1.841], [-6.377, -10.386, -1.841], [-3.188, -1.955, -1.841], [-3.188, -10.386, -1.841], [-6.377, -1.955, -1.841], [-7.971, -7.789, -0.92], [-7.971, -9.746, -0.92], [-4.783, -7.789, -0.92], [-4.783, -9.746, -0.92], [-4.783, -2.595, -0.92], [-4.783, -4.552, -0.92], [-1.594, -2.595, -0.92], [-1.594, -4.552, -0.92], [-4.783, -5.192, 0.92], [-4.783, -7.148, 0.92], [-1.594, -5.192, 0.92], [-7.971, -7.148, 0.92], [-4.783, -10.386, 0.92], [-1.594, -1.955, 0.92], [-7.971, -10.386, 0.92], [-4.783, -1.955, 0.92], [-6.377, -7.789, 1.841], [-6.377, -9.746, 1.841], [-3.188, -7.789, 1.841], [-3.188, -9.746, 1.841], [-3.188, -2.595, 1.841], [-3.188, -4.552, 1.841], [-6.377, -2.595, 1.841], [-6.377, -4.552, 1.841], [-3.188, -5.192, 3.682], [-3.188, -7.148, 3.682], [-6.377, -5.192, 3.682], [-6.377, -7.148, 3.682], [-3.188, -10.386, 3.682], [-6.377, -1.955, 3.682], [-6.377, -10.386, 3.682], [-3.188, -1.955, 3.682], [-4.784, -7.79, 4.587], [-4.782, -9.745, 4.604], [-7.969, -7.789, 4.587], [-7.972, -9.744, 4.603], [-1.593, -2.593, 4.598], [-1.594, -4.549, 4.599], [-4.782, -2.594, 4.596], [-4.783, -4.55, 4.6], [-4.782, -5.185, 6.431], [-7.97, -5.184, 6.429], [-4.783, 0.001, 6.433], [-1.592, 0.001, 6.433], [-4.785, -7.144, 6.436], [-7.968, -7.144, 6.435], [-4.779, -1.954, 6.451], [-1.589, -1.953, 6.455], [-3.187, -4.546, 7.351], [-3.186, -7.798, 7.316], [-6.378, -4.551, 7.357], [-6.377, -9.749, 7.351], [-3.188, -9.75, 7.355], [-6.377, -7.795, 7.334], [-6.369, -2.594, 7.363], [-3.185, -2.593, 7.358], [-3.19, -5.171, 9.18], [-3.185, -7.121, 9.157], [-6.376, -5.178, 9.188], [-3.188, -0.002, 9.188], [-6.375, -0.003, 9.198], [-6.381, -7.134, 9.207], [-6.356, -1.95, 9.237], [-3.182, -1.948, 9.23], [-7.972, -9.722, 10.056], [-4.784, -9.716, 10.051], [-1.596, -4.55, 10.092], [-4.786, -4.56, 10.078], [-7.989, -7.8, 10.072], [-4.763, -7.788, 10.057], [-1.586, -2.609, 10.119], [-4.767, -2.611, 10.177], [-7.974, -5.215, 12.203], [-4.728, -5.149, 12.207], [-7.876, -10.001, 12.245], [-4.912, -9.83, 12.253], [-3.142, -7.532, 12.388], [-6.341, -7.422, 12.672], [-4.494, -2.328, 12.713], [-1.116, -2.239, 12.852], [-6.535, -0.139, 14.494], [-1.455, -4.15, 15.069], [-8.007, -7.972, 14.97], [-6.304, -9.342, 16.731], [-3.107, -5.954, 16.462], [-6.296, -2.288, 16.583], [-4.666, -7.916, 14.985], [-3.891, -1.073, 15.204], [-4.606, -4.04, 15.034], [-7.967, -7.587, 18.229], [-4.772, -4.206, 18.136], [-1.523, -0.693, 18.178], [-1.587, -4.11, 18.2], [-4.77, -0.638, 18.316], [-4.731, -7.564, 18.228], [-3.199, -9.361, 19.907], [-6.389, -5.833, 19.822], [-3.16, -2.387, 19.807]]}, "structure_relaxed_in_r2scan": {"lattice_angstrom": [[-6.377, 0.0, 0.0], [-3.188, -10.388, 0.0], [0.037, -2.806, 37.064]], "species": ["In", "In", "In", "In", "In", "In", "Au", "Au", "Au", "In", "In", "In", "Au", "In", "In", "In", "Ga", "N", "N", "Ga", "N", "N", "Ga", "Ga", "N", "Ga", "Ga", "N", "N", "Ga", "Ga", "N", "N", "N", "Ga", "Ga", "Ga", "N", "N", "Ga", "N", "N", "N", "N", "Ga", "Ga", "Ga", "Ga", "Ga", "N", "Ga", "N", "Ga", "N", "Ga", "N", "Ga", "N", "Ga", "N", "Ga", "N", "Ga", "N", "Ga", "N", "Ga", "N", "Ga", "N", "Ga", "N", "Ga", "N", "Ga", "N", "Ga", "N", "Ga", "N", "Ga", "N", "Ga", "N", "Ga", "N", "Ga", "N", "Ga", "N", "Ga", "N", "Ga", "N", "Ga", "N", "Ga", "N", "Ga", "N", "Ga", "N", "Ga", "N", "Ga", "N", "Ga", "N", "Ga", "N", "Ga", "N", "Ga", "Ga", "Ga", "Ga", "N", "N", "N", "N", "N", "Ga", "N", "N", "N", "Ga", "Ga", "Ga", "Ga", "N", "Ga", "Ga", "Ga", "N", "N", "N", "N", "N", "N", "N", "Ga", "Ga", "Ga", "Ga", "In", "In", "In", "In", "Au", "Au", "Au", "In", "Au", "In", "In", "Au", "Au", "Au", "In", "In", "In", "In", "In", "In", "In", "In", "In", "Au", "Au", "Au"], "cartesian_positions_angstrom": [[-4.663, -4.852, -15.752], [-7.832, -4.863, -15.757], [-4.627, -1.274, -15.637], [-1.419, -1.255, -15.625], [-7.848, -8.358, -15.62], [-4.591, -8.379, -15.588], [-3.061, -3.052, -14.216], [-6.253, -6.646, -14.136], [-9.312, -10.056, -13.749], [-4.446, -4.988, -12.739], [-7.653, -4.661, -12.71], [-1.457, -1.712, -12.384], [-6.61, -10.04, -12.257], [-4.944, -2.048, -12.369], [-8.147, -7.67, -12.284], [-4.688, -8.039, -12.226], [-4.753, -5.25, -10.133], [-4.786, -1.95, -10.109], [-1.586, -1.909, -10.108], [-7.944, -5.22, -10.124], [-7.97, -7.169, -10.088], [-4.785, -7.208, -10.092], [-4.751, -0.044, -10.008], [-1.661, -0.003, -9.99], [-3.191, -9.739, -9.237], [-3.181, -2.617, -9.258], [-6.376, -2.616, -9.242], [-3.164, -4.566, -9.203], [-6.344, -4.568, -9.203], [-3.183, -7.776, -9.196], [-6.384, -7.774, -9.19], [-6.402, -9.724, -9.096], [-6.374, -1.968, -7.376], [-3.185, -1.975, -7.377], [-3.176, -5.198, -7.355], [-6.378, -0.02, -7.348], [-6.365, -5.198, -7.353], [-3.186, -7.155, -7.346], [-6.375, -7.148, -7.34], [-3.193, -0.029, -7.287], [-4.773, -9.751, -6.432], [-1.584, -4.557, -6.439], [-4.771, -4.558, -6.438], [-7.985, -9.751, -6.427], [-4.779, -2.607, -6.452], [-1.591, -2.605, -6.451], [-4.781, -7.789, -6.436], [-7.969, -7.789, -6.433], [-1.593, -5.193, -4.597], [-7.971, -7.15, -4.596], [-4.782, -5.194, -4.597], [-4.782, -7.151, -4.597], [-7.976, -10.394, -4.587], [-4.782, -1.959, -4.607], [-4.778, -10.392, -4.588], [-1.594, -1.958, -4.606], [-3.188, -7.789, -3.682], [-3.188, -9.746, -3.682], [-6.377, -7.789, -3.682], [-6.377, -9.746, -3.682], [-6.377, -2.595, -3.682], [-6.377, -4.552, -3.682], [-3.188, -2.595, -3.682], [-3.188, -4.552, -3.682], [-6.377, -5.192, -1.841], [-6.377, -7.148, -1.841], [-3.188, -5.192, -1.841], [-3.188, -7.148, -1.841], [-6.377, -10.386, -1.841], [-3.188, -1.955, -1.841], [-3.188, -10.386, -1.841], [-6.377, -1.955, -1.841], [-7.971, -7.789, -0.92], [-7.971, -9.746, -0.92], [-4.783, -7.789, -0.92], [-4.783, -9.746, -0.92], [-4.783, -2.595, -0.92], [-4.783, -4.552, -0.92], [-1.594, -2.595, -0.92], [-1.594, -4.552, -0.92], [-4.783, -5.192, 0.92], [-4.783, -7.148, 0.92], [-1.594, -5.192, 0.92], [-7.971, -7.148, 0.92], [-4.783, -10.386, 0.92], [-1.594, -1.955, 0.92], [-7.971, -10.386, 0.92], [-4.783, -1.955, 0.92], [-6.377, -7.789, 1.841], [-6.377, -9.746, 1.841], [-3.188, -7.789, 1.841], [-3.188, -9.746, 1.841], [-3.188, -2.595, 1.841], [-3.188, -4.552, 1.841], [-6.377, -2.595, 1.841], [-6.377, -4.552, 1.841], [-3.188, -5.192, 3.682], [-3.188, -7.148, 3.682], [-6.377, -5.192, 3.682], [-6.377, -7.148, 3.682], [-3.188, -10.386, 3.682], [-6.377, -1.955, 3.682], [-6.377, -10.386, 3.682], [-3.188, -1.955, 3.682], [-4.785, -7.793, 4.59], [-4.782, -9.747, 4.599], [-7.97, -7.793, 4.592], [-7.971, -9.747, 4.601], [-1.594, -2.594, 4.604], [-1.594, -4.55, 4.591], [-4.783, -2.593, 4.605], [-4.782, -4.548, 4.591], [-4.782, -5.184, 6.429], [-7.969, -5.185, 6.428], [-4.781, 0.003, 6.446], [-1.592, 0.002, 6.442], [-4.792, -7.144, 6.425], [-7.972, -7.146, 6.429], [-4.783, -1.951, 6.452], [-1.592, -1.952, 6.45], [-3.184, -4.54, 7.33], [-3.198, -7.8, 7.315], [-6.376, -4.543, 7.334], [-6.372, -9.747, 7.356], [-3.188, -9.749, 7.359], [-6.381, -7.797, 7.337], [-6.376, -2.59, 7.376], [-3.187, -2.589, 7.371], [-3.18, -5.167, 9.17], [-3.216, -7.12, 9.143], [-6.369, -5.17, 9.177], [-3.172, -0.0, 9.217], [-6.374, 0.005, 9.227], [-6.394, -7.126, 9.189], [-6.376, -1.946, 9.24], [-3.186, -1.95, 9.229], [-7.955, -9.712, 10.057], [-4.775, -9.73, 10.1], [-1.582, -4.55, 10.066], [-4.773, -4.542, 10.042], [-8.012, -7.792, 10.04], [-4.795, -7.8, 10.068], [-1.594, -2.61, 10.162], [-4.782, -2.6, 10.166], [-7.906, -5.258, 12.17], [-4.683, -5.104, 12.176], [-7.899, -9.877, 12.274], [-4.765, -9.808, 12.37], [-3.11, -7.523, 12.333], [-6.196, -7.415, 12.622], [-4.63, -2.272, 12.706], [-1.766, -2.269, 12.95], [-7.651, -0.5, 15.05], [-1.196, -4.372, 15.0], [-7.863, -7.779, 14.856], [-6.3, -9.305, 16.66], [-3.045, -5.922, 16.478], [-6.164, -2.52, 16.589], [-4.581, -7.865, 14.978], [-4.669, -0.667, 15.084], [-4.468, -4.092, 14.923], [-7.861, -7.567, 18.19], [-4.569, -4.203, 18.209], [-1.413, -0.692, 18.053], [-1.431, -4.186, 18.16], [-4.595, -0.758, 18.208], [-4.65, -7.588, 18.145], [-3.038, -9.429, 19.748], [-6.22, -5.833, 19.806], [-2.96, -2.407, 19.762]]}}], "run_times": ["structure search with the learned potential PET-MAD (170 atoms): 786 s on 16 vCPUs (AMD EPYC).", "r²SCAN relaxation in our DFT code (170 atoms): 445 s on 16 vCPUs (AMD EPYC).", "r²SCAN single point in our DFT code (170 atoms): 1,209 s on 16 vCPUs (AMD EPYC)."]}